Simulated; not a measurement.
{"formula": "MgCd(NO2)4·2H2O", "space_group": "C2/c", "property": "Bader charges", "method": {"name": "r²SCAN, with Bader's analysis of the density", "program": "our DFT code", "known_error": "In our tests on over 100 crystals, our DFT code's and VASP's mean charges of an element differed by 0.01 e in the median, and by about 0.3 e at most, in perchlorates, where our DFT code's match a calculation with all the electrons."}, "notes": ["Sites are numbered by element in the order of the structure's list, and are given only where an element's atoms differ by 0.05 e or more.", "A Bader charge is not an oxidation state: in a salt it's usually smaller, and in an alloy it also counts how the atoms share the space.", "Our own script averages the atoms' charges, and gives any maximum of the density on a bond between two like atoms of a non-metal or metalloid to those atoms.", "The remaining notes are on the crystal's structure and ground state.", "The gap in r²SCAN is typically 20 to 30% too narrow, by our tests."], "structure": {"cell": {"a": 11.405, "b": 6.893, "c": 12.002, "beta": 91.63}, "sites": [["Mg", "4c", 0.25, 0.25, 0], ["Cd", "4e", 0, 0.0125, 0.25], ["N", "8f", 0.0093, 0.2825, 0.9205], ["N", "8f", 0.1781, 0.3133, 0.2283], ["H", "8f", 0.1813, 0.4014, 0.4323], ["H", "8f", 0.1801, 0.3962, 0.5609], ["O", "8f", 0.078, 0.2431, 0.6398], ["O", "8f", 0.0976, 0.1777, 0.9013], ["O", "8f", 0.1224, 0.2727, 0.3131], ["O", "8f", 0.1538, 0.2032, 0.1467], ["O", "8f", 0.2153, 0.4637, 0.4989]], "relaxed_in": "r²SCAN", "starting_structure": "a measured one from the Crystallography Open Database"}, "values": {"mean_charges_e": {"Mg": 1.78, "Cd": 1.33, "N": 0.55, "H": 0.64, "O": -0.79}, "charges_of_unlike_sites_e": {"O1": -0.61, "O2": -0.71, "O3": -0.62, "O4": -0.7, "O5": -1.3}, "mean_basin_volumes_Å3": {"Mg": 4.8, "Cd": 16.2, "N": 12.5, "H": 1.8, "O": 15.5}}, "ground_state": {"method": "r²SCAN", "program": "our DFT code", "energy_above_hull_meV_per_atom": 99, "magnetic_order": "none"}, "run_times": {"this_property": ["Our DFT code, r²SCAN single point with Bader charges (40 atoms, 96 k-points): 23 s on 16 vCPUs (AMD EPYC)."]}}